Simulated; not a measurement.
{"formula": "Ce2RuRh3P4", "space_group": "P-4m2", "property": "magnetic ground state among collinear orders", "method": {"name": "r²SCAN", "program": "dft", "known_error": "On compounds of Ce, Yb and the actinides in our tests, it told rightly whether a magnet has a net moment or is an antiferromagnet in 29 of 41, and gave moments to 30 of 43 that have no magnetic order. Its competing phases and elements may have used any of our builds. Put on one zero, their energies agreed within 0.13 meV per atom in nine of ten, but about one magnetic run in fifty ended in another state."}, "notes": ["The moments are spins alone, and a site's is that within a sphere whose radius is about 0.4 of its atom's shortest bond.", "r²SCAN leaves the 4f electron of trivalent Ce at the Fermi level, which can make an insulator a metal. A partly filled 4f shell has several states in r²SCAN, and a calculation can end in one that is up to 0.1 eV per atom above the lowest.", "r²SCAN can give a metal moments that are too large, or that the real one lacks, and can choose the wrong order.", "The moment on Ce is the spin alone, without the orbital moment, which opposes the spin and is usually larger."], "caution": "Some of these results are doubtful; see the notes after them.", "values": {"magnetic_order": "antiferromagnetic", "kind_of_order_is_decided_in_this_method": true, "net_moment_μB_per_formula_unit": 0.0, "site_moments_μB": {"Ce": [0.72, -0.72]}, "list_of_orders": [{"order": "spins opposed in none of the Ce–Ce pairs at 4.16 Å, none at 5.42 Å and all at 5.72 Å", "energy_meV_per_magnetic_atom": -17.4}, {"order": "the ground state's order (spins opposed in all of the Ce–Ce pairs at 4.16 Å, half at 5.42 Å and half at 5.72 Å)", "energy_meV_per_magnetic_atom": -16.0}, {"order": "spins opposed in none of the Ce–Ce pairs at 4.16 Å, all at 5.42 Å and all at 5.72 Å", "energy_meV_per_magnetic_atom": -14.0}, {"order": "spins opposed in half of the Ce–Ce pairs at 4.16 Å, half at 5.42 Å and half at 5.72 Å", "energy_meV_per_magnetic_atom": -10.5}, {"order": "parallel spins", "energy_meV_per_magnetic_atom": 0}]}, "structure": {"cell": {"a": 4.165, "c": 9.444}, "sites": [["Ce", "2g", 0, 0.5, 0.2593], ["Ru", "1a", 0, 0, 0], ["Rh", "1b", 0.5, 0.5, 0], ["Rh", "2g", 0, 0.5, 0.6119], ["P", "1c", 0.5, 0.5, 0.5], ["P", "1d", 0, 0, 0.5], ["P", "2g", 0, 0.5, 0.8665]], "relaxed_in": "r²SCAN", "starting_structure": "a calculated one from the Alexandria database"}, "ground_state": {"method": "r²SCAN", "program": "dft", "energy_above_hull_meV_per_atom": 0}, "notes_on_the_results": {"notes": ["By their coarse meshes of k-points, the list's energies can be several meV off.", "Spins are opposed in all of the Ce–Ce pairs at 4.16 Å and in half at 5.42 Å. The spins form alternating (110) layers, 2.9 Å apart.", "This is the lowest state found from nine collinear starts. The list's distances and energies, per Ce, are from rougher runs with fewer k-points, on the structure relaxed from parallel spins. With the full k-points, and relaxed only where that promised a gain, this state lies 18.7 meV per Ce below parallel spins. Relaxing this order promised next to no gain, so its structure is the one to which the parallel start relaxed. The order that is lowest in the list ends 4.8 meV per Ce above this one. The list leaves out further states, from −1.4 up."]}}